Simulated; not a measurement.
{"formula": "Pu4Fe3Al16", "space_group": "P4/mmm", "property": "vacancy", "of": {"defect": "Fe vacancy", "charge": 0}, "method": {"name": "r²SCAN supercell, relaxed in a fixed cell", "program": "dft", "known_error": "In 25 pure metals the vacancy's energy was 0.3 eV from the measured one on average and up to 1.1 eV off; no alloy or metallic compound was checked, and of magnetic compounds only two oxides, whose O vacancies were 0.3 and 0.9 eV too high."}, "notes": ["An element's sites are numbered in the order in which the structure lists them.", "The values leave out spin–orbit coupling.", "The remaining notes are on the crystal's structure and ground state.", "r²SCAN puts the magnetic metals Cr, Fe and Co too low in energy beside many of their compounds, so one that has been made can seem unstable, most of all where that element is among its competing phases.", "A partly filled 5f shell has several states in r²SCAN, and a calculation can end in one that is up to 0.1 eV per atom above the lowest, with another gap and another ranking of the magnetic orders. In our tests, r²SCAN's volumes for metals with moments on plutonium ran from 6% too small to 10% too large.", "The ground state's moments on plutonium are the spins alone, without the orbital moments that spin–orbit coupling brings. The real moments on plutonium, and their order, may be quite different, and in many such metals they vanish.", "DFT can miss strong correlation in the 5f bands of plutonium, so the real states at the Fermi level may be quite different.", "r²SCAN can give a metal moments that are too large, or that the real one lacks, and can choose the wrong order."], "caution": "The crystal's structure or ground state is in some doubt; see the notes after the results.", "values": {"formation_energy_with_its_atom_put_in_its_element_eV": null, "element_as": null, "change_of_net_moment_muB": null}, "structure": {"cell": {"a": 6.048, "c": 11.167}, "sites": [["Pu", "4i", 0, 0.5, 0.1913], ["Fe", "1a", 0, 0, 0], ["Fe", "2e", 0, 0.5, 0.5], ["Al", "2g", 0, 0, 0.2116], ["Al", "2h", 0.5, 0.5, 0.1926], ["Al", "4j", 0.2754, 0.2754, 0], ["Al", "8r", 0.2517, 0.2517, 0.3809]], "relaxed_in": "r²SCAN", "starting_structure": "a calculated one from the Alexandria database"}, "ground_state": {"method": "r²SCAN", "program": "dft", "energy_above_hull_meV_per_atom": 19, "magnetic_order": "ferrimagnetic"}, "notes_on_the_results": {"notes": ["Its energy isn't settled. The supercell's run with the atom put back didn't finish, so it isn't known how much the crystal itself gains by distorting. In a supercell of 92 atoms that repeats every 12.1 Å, the calculation gave 0.11 eV for the vacancy on Fe1, against ferromagnetic bcc Fe (space group Im-3m). The cell's net moment changed by −1.68 μB. A lone vacancy's energy in this crystal may be very different, so nothing here counts as a value. A learned potential (PET-OMat) gave DFT its first guess.", "The remaining notes are on the crystal's structure and ground state.", "In its magnetic order, a distortion shifts atoms by up to 0.01 Å, which is averaged out in the structure that is given."]}, "run_times": {"this_property": ["The learned potential PET-OMat, relaxations of a supercell with a vacancy (91 atoms, 3 defect positions): 25 s on 16 vCPUs (Intel Xeon).", "r²SCAN relaxation in a fixed cell, 2 runs (3×3×3 k-mesh, spin-polarised): 28 min (91 atoms, 5 steps) and 95 min (92 atoms, 8 steps) on 16 vCPUs.", "r²SCAN single point, 3 runs (spin-polarised): from 47 s (23 atoms, 108 k-points) to 3.3 h (91 atoms, 96 k-points) on 16 vCPUs, summing to 3.4 h.", "r²SCAN single point (91 atoms, 3×3×3 k-mesh, spin-polarised): 42 min on 32 vCPUs (Intel Xeon).", "r²SCAN single point, with its SCF unconverged, 2 runs (spin-polarised): 8.9 min (91 atoms, 3×3×3 k-mesh) and 4.6 h (92 atoms, 96 k-points) on 16 vCPUs.", "r²SCAN single point, out of memory (92 atoms, 96 k-points, spin-polarised): 3 s on 32 vCPUs (Intel Xeon).", "r²SCAN single point, unfinished (92 atoms, 96 k-points, spin-polarised): 5.0 h on 16 vCPUs (Intel Xeon).", "Together these used 266 vCPU-hours.", "Its runs, timed or not, include those on the perfect crystal, but not any shared ones behind its element's energy."]}}